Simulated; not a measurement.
{"formula": "MgZn4Se5", "space_group": "P3m1", "property": "point defect", "of": {"defect": "Zn vacancy", "site": ["Zn", "1b", "1/3", "2/3", 0.7008]}, "method": {"name": "r²SCAN supercell at one k-point, searched from several starting structures in PBEsol, corrected for its size, and set against HSE06's band edges", "program": "VASP 6.6.1, with our DFT code for the band edges and the permittivity, and pydefect 0.10.1 for the correction", "known_error": "This sort of defect wasn't checked systematically, but donors' levels deeper than 0.1 eV were 0.4 eV from measured ones on average, and anion vacancies' 0.6 eV, and localised holes were up to 0.8 eV too deep; formation energies were 0.5 eV off for Schottky and Frenkel pairs, nearly all in halides, and a like calculation of neutral oxygen vacancies was 0.8 eV off."}, "notes": ["At a charge of 0 or above, the vacancy's holes can bond the anions around it in many ways. So further starting structures brought those anions together, or moved one towards the empty site. The most promising new structures, if any, were also relaxed in r²SCAN, and count where it finds them clearly lower. A still lower one isn't ruled out.", "The remaining notes are on the crystal's structure and ground state.", "The gap in r²SCAN is typically 20 to 30% too narrow, by our tests."], "caution": "Some of these results are doubtful; see the notes after them.", "values": {"host_band_gap_eV": 2.51, "stable_charges": [2, -1, -2], "transition_levels": [{"charges": "+2/-1", "above_valence_band_eV": null, "below_conduction_band_eV": null}, {"charges": "-1/-2", "above_valence_band_eV": 1.17, "below_conduction_band_eV": 1.34, "kind": "hole localised at the defect"}], "formation_energy_with_fermi_level_at_valence_band_top_eV": {"+2": 1.38, "0": 2.36, "-1": 2.45, "-2": 3.62}, "formation_energy_with_fermi_level_in_mid_gap_eV": 1.11, "growth_for_these_energies": {"favours_the_defect": "most", "chemical_potentials_from_elements_at_0_K_eV": {"Zn": -1.67}, "in_equilibrium_with": ["the phases into which the crystal would decompose, in its place", "solid MgSe from the Materials Project", "solid ZnSe from the Materials Project", "solid MgSe₂ from the Materials Project"]}, "opposite_growth": {"chemical_potentials_from_elements_at_0_K_eV": {"Zn": 0.0}, "in_equilibrium_with": ["the phases into which the crystal would decompose, in its place", "elemental Zn"], "adds_to_formation_energy_eV": 1.67}, "unpaired_electrons": {"+2": 0, "-1": 1, "-2": 0}, "capture_of_a_carrier": {"charge_before": -1, "captures": "electron", "zero_phonon_line_eV": 1.34, "relaxation_energy_eV": 0.37, "mean_phonon_energy_meV": 22, "huang_rhys_factor": 16.4, "classical_barrier_to_nonradiative_capture_eV": 0.64, "emission_peak_if_radiative_eV": 0.97, "emission_width_at_300_K_eV": 0.33}}, "structure": {"cell": {"a": 4.038, "c": 33.209}, "sites": [["Mg", "1a", 0, 0, 0], ["Mg", "1a", 0, 0, 0.2048], ["Zn", "1a", 0, 0, 0.4056], ["Zn", "1a", 0, 0, 0.6024], ["Zn", "1a", 0, 0, 0.7991], ["Zn", "1b", "1/3", "2/3", 0.1023], ["Zn", "1b", "1/3", "2/3", 0.3072], ["Zn", "1b", "1/3", "2/3", 0.504], ["Zn", "1b", "1/3", "2/3", 0.7008], ["Zn", "1b", "1/3", "2/3", 0.8974], ["Se", "1a", 0, 0, 0.1271], ["Se", "1a", 0, 0, 0.3315], ["Se", "1a", 0, 0, 0.5283], ["Se", "1a", 0, 0, 0.7251], ["Se", "1a", 0, 0, 0.9222], ["Se", "1b", "1/3", "2/3", 0.0285], ["Se", "1b", "1/3", "2/3", 0.2334], ["Se", "1b", "1/3", "2/3", 0.4299], ["Se", "1b", "1/3", "2/3", 0.6267], ["Se", "1b", "1/3", "2/3", 0.8234]], "relaxed_in": "r²SCAN", "starting_structure": "a calculated one from the Alexandria database"}, "ground_state": {"method": "r²SCAN", "program": "our DFT code", "energy_above_hull_meV_per_atom": 14, "magnetic_order": "none"}, "notes_on_the_results": {"notes": ["Charges from +2 to −2 were calculated, in a supercell of 180 atoms whose images lie 12.1 Å apart. There, at one mean-value k-point, away from Γ, VASP relaxed 29 defect structures with PBEsol, and then, with r²SCAN, the best at each charge that the defect held. A relaxation stops, often at its first step in the second functional, once it is predicted to gain under 4 meV more in the first or 8 meV in the second, and that gain is counted. One that runs out of steps may have up to 50 meV left. The size correction (after Kumagai and Oba) uses a static permittivity taken as 8.8 to 8.9 by axis. In our DFT code's perturbation theory with r²SCAN a polar vibration is too near zero in frequency to fix the permittivity, and that vibration is taken as real and very soft. Of three sites it is on the one that is lowest at a charge of −2, by 0.05 and 0.15 eV in PBEsol. Its other charges were started only there, and on another site its levels may differ. Of the eight sites that Zn has, only three were calculated.", "Aligned by the mean electrostatic potential, HSE06's valence-band top lies 0.34 eV below r²SCAN's, and its conduction-band bottom 0.19 eV above r²SCAN's, whose gap is 1.99 eV with the supercell's settings. Unless it is said below, a deep level stays put while those edges move, so its depth changes by that edge's shift.", "The level (+2/−1) isn't settled, since if the localised hole comes out too deep, it comes out too near the valence band. The crossing (+2/−2) doesn't depend on that, and lies 0.56 eV above the valence-band top. At the level (−1/−2) the hole is localised on a single Se (one with 3 Zn neighbours). Its energy is taken from the orbital that it empties, in the distorted cell with that orbital filled, since r²SCAN would spread it out, and moves with the valence-band top from r²SCAN to HSE06.", "At a charge of −2, its 4 nearest Se (at first 2.47 Å away) move about 0.1 Å inwards. At a charge of +2, one Se atom nearby moves 3.0 Å, into the empty site, and then has 3 Se at 2.48 to 2.61 Å. At a charge of −1 the defect has the localised hole. 55% of its orbital is on one Se, with 20% in all on three more Se nearby. The first Se's 3 bonds to Zn, of 2.39 Å, lengthen by 0.08 Å. The Se moves 0.27 Å relative to those neighbours.", "At a charge of 0 it or the atoms near it can rearrange, but the best such structure that was found misses being stable by 0.27 eV where it comes nearest: its 4 nearest Se (at first 2.47 Å away) move by up to 0.6 Å inwards, and two Se have formed a bond of 2.43 Å.", "These energies put the crystal 14 meV per atom above its competing phases of other formulas, which is within the functional's error, so it is taken as level with them, which narrows the chemical potentials' range or fixes them.", "At a charge of −1 the defect can capture an electron from the conduction-band bottom, which frees 1.34 eV. The atoms then move, by 3.9 amu^½ Å in mass-weighted distance, and give 0.37 eV to phonons, so the emission peaks at 0.97 eV. Of that relaxation, 0.04 eV is the correction for the cell's size, mostly for the ions' polarisation beyond it. The motion and its forces are only those within the cell. By the forces that set off that motion, the phonons' mean energy is 22 meV, and so the Huang–Rhys factor is 16. That makes the band 0.21 eV wide at half its height in the cold, and 0.33 eV at 300 K. The two states' parabolas cross 0.64 eV up, which is the classical barrier to capture without light. Any error in HSE06's gap passes into these energies. Stiff modes rule the phonons' mean energy, so the Huang–Rhys factor is a lower bound. In our tests in GaN, this method's emission peaks were 0.15 to 0.9 eV too low.", "Whether the perfect crystal traps a hole as deeply isn't known.", "These numbers aren't settled, and are only for information. Counted from the valence-band top, the runs put the level (+2/−1) at 0.36 eV.", "With the Fermi level less than 0.70 eV below the conduction-band bottom its energy is below zero, so it would form until it had pushed the Fermi level back.", "At a charge of +2 it has in effect become Se on Zn's site beside a vacancy of Se. No barrier to that change was calculated, so a plain vacancy may persist, with other levels. Only the nearest neighbours are listed, so longer bonds may be left out. HSE06 often makes so wide a gap too narrow, by a few tenths of an eV or, in the widest, by over 2 eV, so levels may lie further from one edge or both than is given, and one just inside the true gap may be missed. The edges' error also passes into the formation energies of charged states, and of those with a shallow or localised carrier."]}, "run_times": {"this_property": ["Our DFT code, r²SCAN single point (20 atoms, 36 k-points): 57 s on 4 vCPUs (AMD EPYC 7R43).", "Our DFT code, HSE06 single point (20 atoms, 36 k-points): 2.8 min on 16 vCPUs (AMD EPYC).", "Our DFT code, r²SCAN single point with band energies (20 atoms, 49 k-points, bands at 4 k-points): 25 s on 4 vCPUs (AMD EPYC).", "Our DFT code, r²SCAN DFPT Γ-point phonons, permittivity and Born charges with their ground state (20 atoms, 49 k-points, further k-points of its own for the field's response): 3.8 min on 16 vCPUs (AMD EPYC).", "pydefect, finite-size charge corrections, 35 runs: 2 to 6 s each on 4 vCPUs, summing to 2.1 min.", "Its runs, timed or not, include those on the perfect crystal, and any on an element, but not those behind its hull of competing phases."]}}